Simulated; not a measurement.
{"series": "Wurtzites with 4 Mg on cation sites, in a cell of 48 formula units, stress-free", "what_changes": "the host", "about": "These values are gathered from the members' own records, and the series may have further members that aren't given here. A pair of members is compared in the methods that have both. The methods disagree on it if two put it in opposite orders, each by more than any stated margin, and it's otherwise too close to tell if one is within that margin. Signs are counted likewise. A percentage is null where the mean size is within the margin. Agreement between methods doesn't show that they're right.", "quantities": [{"quantity": "the rock salt phase's energy over the wurtzite phase's, in meV per formula unit", "methods_and_checks": ["DFT, from structures that the learned potential PET-MAD proposed. Each semilocal functional has its own relaxations, and any other method is a single point on those of r²SCAN+rVV10. Rock salt's cations are always quasi-random. The nearest checks against measurements follow, for r²SCAN+rVV10. The dopant's share past which rock salt is lower than wurtzite, against where it first appears in films: 33% off on 4 values (mark 25%). This missed our marks. It's 49% against 35 to 40% in AlScN, 37% against 58% in ZnMgO, and 19% against 30% in AlCrN."], "members": [{"member": "ZnO", "r²SCAN+rVV10": 118.3, "r²SCAN": 171.4, "PBEsol": 187.0, "LDA": 175.9, "HSE06": 227.5}, {"member": "BeO", "note": "No value, as the rock salt phase distorted past our own limit of 0.40 Å rms."}, {"member": "ZnS", "note": "Its own record lists a doubt. In r²SCAN, the rock salt phase distorted past our own limit of 0.40 Å rms. In PBEsol, the rock salt phase distorted past our own limit of 0.40 Å rms.", "r²SCAN+rVV10": 494.7, "LDA": 476.9, "HSE06": 572.0}], "agreement": {"margin": 2.0, "all methods": {"on_each_member's_sign": {"agree": 2, "disagree": 0}, "on_each_pair's_order": {"agree": 1, "disagree": 0}}, "LDA against r²SCAN+rVV10": {"on_each_member's_sign": {"agree": 2, "disagree": 0}, "on_each_pair's_order": {"agree": 1, "disagree": 0}, "mean_difference": 19.9, "mean_absolute_difference_as_percent_of_the_mean_size": 12.3, "mean_absolute_difference_in_changes_between_members_as_percent_of_their_mean_size": 20.0}, "HSE06 against r²SCAN+rVV10": {"on_each_member's_sign": {"agree": 2, "disagree": 0}, "on_each_pair's_order": {"agree": 1, "disagree": 0}, "mean_difference": 93.2, "mean_absolute_difference_as_percent_of_the_mean_size": 30.4, "mean_absolute_difference_in_changes_between_members_as_percent_of_their_mean_size": 8.5}}}, {"quantity": "the wurtzite phase's gap, in eV", "methods_and_checks": ["DFT, from structures that the learned potential PET-MAD proposed. Each semilocal functional has its own relaxations, and any other method is a single point on those of r²SCAN+rVV10. The gap counts a defect's level. The nearest checks against measurements follow. The HSE06 gap, against AlScN, AlBN, AlYN and ZnMgO films: 12% off on 13 values (mark 10%); the changes are 39% off; 7 of 8 go the right way. This missed our marks."], "members": [{"member": "ZnO", "r²SCAN+rVV10": 1.42, "r²SCAN": 1.46, "PBEsol": 0.91, "LDA": 1.01, "HSE06": 2.76}, {"member": "BeO", "r²SCAN+rVV10": 7.74, "r²SCAN": 7.75, "PBEsol": 6.75, "LDA": 7.11, "HSE06": 8.81}, {"member": "ZnS", "r²SCAN+rVV10": 2.87, "r²SCAN": 2.87, "PBEsol": 2.23, "LDA": 2.26, "HSE06": 3.57}], "agreement": {"margin": 0.03, "all methods": {"on_each_member's_sign": {"agree": 3, "disagree": 0}, "on_each_pair's_order": {"agree": 3, "disagree": 0}}, "r²SCAN against r²SCAN+rVV10": {"on_each_member's_sign": {"agree": 3, "disagree": 0}, "on_each_pair's_order": {"agree": 3, "disagree": 0}, "mean_difference": 0.0167, "mean_absolute_difference_as_percent_of_the_mean_size": 0.4, "mean_absolute_difference_in_changes_between_members_as_percent_of_their_mean_size": 0.6}, "PBEsol against r²SCAN+rVV10": {"on_each_member's_sign": {"agree": 3, "disagree": 0}, "on_each_pair's_order": {"agree": 3, "disagree": 0}, "mean_difference": -0.713, "mean_absolute_difference_as_percent_of_the_mean_size": 17.8, "mean_absolute_difference_in_changes_between_members_as_percent_of_their_mean_size": 7.6}, "LDA against r²SCAN+rVV10": {"on_each_member's_sign": {"agree": 3, "disagree": 0}, "on_each_pair's_order": {"agree": 3, "disagree": 0}, "mean_difference": -0.55, "mean_absolute_difference_as_percent_of_the_mean_size": 13.7, "mean_absolute_difference_in_changes_between_members_as_percent_of_their_mean_size": 3.5}, "HSE06 against r²SCAN+rVV10": {"on_each_member's_sign": {"agree": 3, "disagree": 0}, "on_each_pair's_order": {"agree": 3, "disagree": 0}, "mean_difference": 1.04, "mean_absolute_difference_as_percent_of_the_mean_size": 25.9, "mean_absolute_difference_in_changes_between_members_as_percent_of_their_mean_size": 10.1}}}, {"quantity": "the barrier to uniform reversal by the layered hexagonal structure, in meV per formula unit", "methods_and_checks": ["DFT, from structures that the learned potential PET-MAD proposed. Each semilocal functional has its own relaxations, and any other method is a single point on those of r²SCAN+rVV10. A barrier is its top over the starting state, so it leaves out the larger climb from any lower structure on the way. Barriers have no measured values. The nearest checks against measurements follow, for r²SCAN+rVV10. The steepest slope of a uniform reversal's energy against its polarisation, in stress-free cells, against alloy films' coercive fields: 4.0 times as large on 9 values (mark 50%). This missed our marks. In clamped AlScN it's 6 times. Films switch by nuclei and moving walls. That slope's relative changes, against those of coercive fields: the changes are 39% off; 12 of 14 go the right way. This met our marks."], "members": [{"member": "ZnO", "r²SCAN+rVV10": 92.0, "r²SCAN": 103.2, "PBEsol": 105.7, "LDA": 106.6, "HSE06": 116.0}, {"member": "BeO", "r²SCAN+rVV10": 270.2, "r²SCAN": 252.4, "PBEsol": 270.5, "LDA": 299.0, "HSE06": 249.2}, {"member": "ZnS", "r²SCAN+rVV10": 323.6, "r²SCAN": 323.3, "PBEsol": 313.0, "LDA": 331.4, "HSE06": 311.9}], "agreement": {"margin": 2.0, "all methods": {"on_each_member's_sign": {"agree": 3, "disagree": 0}, "on_each_pair's_order": {"agree": 3, "disagree": 0}}, "r²SCAN against r²SCAN+rVV10": {"on_each_member's_sign": {"agree": 3, "disagree": 0}, "on_each_pair's_order": {"agree": 3, "disagree": 0}, "mean_difference": -2.3, "mean_absolute_difference_as_percent_of_the_mean_size": 4.3, "mean_absolute_difference_in_changes_between_members_as_percent_of_their_mean_size": 12.5}, "PBEsol against r²SCAN+rVV10": {"on_each_member's_sign": {"agree": 3, "disagree": 0}, "on_each_pair's_order": {"agree": 3, "disagree": 0}, "mean_difference": 1.13, "mean_absolute_difference_as_percent_of_the_mean_size": 3.6, "mean_absolute_difference_in_changes_between_members_as_percent_of_their_mean_size": 10.5}, "LDA against r²SCAN+rVV10": {"on_each_member's_sign": {"agree": 3, "disagree": 0}, "on_each_pair's_order": {"agree": 3, "disagree": 0}, "mean_difference": 17.1, "mean_absolute_difference_as_percent_of_the_mean_size": 7.5, "mean_absolute_difference_in_changes_between_members_as_percent_of_their_mean_size": 9.1}, "HSE06 against r²SCAN+rVV10": {"on_each_member's_sign": {"agree": 3, "disagree": 0}, "on_each_pair's_order": {"agree": 3, "disagree": 0}, "mean_difference": -2.9, "mean_absolute_difference_as_percent_of_the_mean_size": 8.3, "mean_absolute_difference_in_changes_between_members_as_percent_of_their_mean_size": 19.4}}}, {"quantity": "the barrier on the lowest free path found, in meV per formula unit", "methods_and_checks": ["DFT, from structures that the learned potential PET-MAD proposed. Each semilocal functional has its own relaxations, and any other method is a single point on those of r²SCAN+rVV10. A barrier is its top over the starting state, so it leaves out the larger climb from any lower structure on the way. On a free path the rows of atoms needn't reverse in step, so its barrier depends on the cell's size. The main method is r²SCAN+rVV10. The other methods have only the saddle that is highest in the main one. Barriers have no measured values. The nearest checks against measurements follow, for r²SCAN+rVV10. The steepest slope of a uniform reversal's energy against its polarisation, in stress-free cells, against alloy films' coercive fields: 4.0 times as large on 9 values (mark 50%). This missed our marks. In clamped AlScN it's 6 times. Films switch by nuclei and moving walls. That slope's relative changes, against those of coercive fields: the changes are 39% off; 12 of 14 go the right way. This met our marks."], "members": [{"member": "ZnO", "r²SCAN+rVV10": 63.4, "r²SCAN": 58.3, "PBEsol": 56.4, "LDA": 63.7, "HSE06": 51.9}, {"member": "BeO", "r²SCAN+rVV10": 46.4, "r²SCAN": 43.2, "PBEsol": 44.8, "LDA": 50.0, "HSE06": 40.9}, {"member": "ZnS", "r²SCAN+rVV10": 82.9, "r²SCAN": 76.4, "PBEsol": 76.1, "LDA": 84.7, "HSE06": 69.8}], "agreement": {"margin": 2.0, "all methods": {"on_each_member's_sign": {"agree": 3, "disagree": 0}, "on_each_pair's_order": {"agree": 3, "disagree": 0}}, "r²SCAN against r²SCAN+rVV10": {"on_each_member's_sign": {"agree": 3, "disagree": 0}, "on_each_pair's_order": {"agree": 3, "disagree": 0}, "mean_difference": -4.93, "mean_absolute_difference_as_percent_of_the_mean_size": 7.7, "mean_absolute_difference_in_changes_between_members_as_percent_of_their_mean_size": 9.0}, "PBEsol against r²SCAN+rVV10": {"on_each_member's_sign": {"agree": 3, "disagree": 0}, "on_each_pair's_order": {"agree": 3, "disagree": 0}, "mean_difference": -5.13, "mean_absolute_difference_as_percent_of_the_mean_size": 8.0, "mean_absolute_difference_in_changes_between_members_as_percent_of_their_mean_size": 14.8}, "LDA against r²SCAN+rVV10": {"on_each_member's_sign": {"agree": 3, "disagree": 0}, "on_each_pair's_order": {"agree": 3, "disagree": 0}, "mean_difference": 1.9, "mean_absolute_difference_as_percent_of_the_mean_size": 3.0, "mean_absolute_difference_in_changes_between_members_as_percent_of_their_mean_size": 9.0}, "HSE06 against r²SCAN+rVV10": {"on_each_member's_sign": {"agree": 3, "disagree": 0}, "on_each_pair's_order": {"agree": 3, "disagree": 0}, "mean_difference": -10.0, "mean_absolute_difference_as_percent_of_the_mean_size": 15.6, "mean_absolute_difference_in_changes_between_members_as_percent_of_their_mean_size": 20.8}}}, {"quantity": "the polarisation that reverses by the layered hexagonal structure, in μC/cm²", "methods_and_checks": ["DFT, from structures that the learned potential PET-MAD proposed. Each semilocal functional has its own relaxations, and any other method is a single point on those of r²SCAN+rVV10. The nearest checks against measurements follow, for r²SCAN+rVV10. The polarisation, against the remanent one of AlScN, AlBN, AlYN, AlGdN, GaScN and ZnMgO films: 7% off on 15 values (mark 10%); the changes are 37% off; 6 of 6 go the right way. This met our marks."], "members": [{"member": "ZnO", "r²SCAN+rVV10": 84.8, "r²SCAN": 84.3, "PBEsol": 85.0, "LDA": 87.6}, {"member": "BeO", "r²SCAN+rVV10": 117.6, "r²SCAN": 117.2, "PBEsol": 117.0, "LDA": 119.5}, {"member": "ZnS", "r²SCAN+rVV10": 63.4, "r²SCAN": 62.8, "PBEsol": 63.6, "LDA": 65.2}], "agreement": {"margin": 0.3, "all methods": {"on_each_member's_sign": {"agree": 3, "disagree": 0}, "on_each_pair's_order": {"agree": 3, "disagree": 0}}, "r²SCAN against r²SCAN+rVV10": {"on_each_member's_sign": {"agree": 3, "disagree": 0}, "on_each_pair's_order": {"agree": 3, "disagree": 0}, "mean_difference": -0.5, "mean_absolute_difference_as_percent_of_the_mean_size": 0.6, "mean_absolute_difference_in_changes_between_members_as_percent_of_their_mean_size": 0.4}, "PBEsol against r²SCAN+rVV10": {"on_each_member's_sign": {"agree": 3, "disagree": 0}, "on_each_pair's_order": {"agree": 3, "disagree": 0}, "mean_difference": -0.0667, "mean_absolute_difference_as_percent_of_the_mean_size": 0.4, "mean_absolute_difference_in_changes_between_members_as_percent_of_their_mean_size": 1.5}, "LDA against r²SCAN+rVV10": {"on_each_member's_sign": {"agree": 3, "disagree": 0}, "on_each_pair's_order": {"agree": 3, "disagree": 0}, "mean_difference": 2.17, "mean_absolute_difference_as_percent_of_the_mean_size": 2.4, "mean_absolute_difference_in_changes_between_members_as_percent_of_their_mean_size": 1.8}}}]}